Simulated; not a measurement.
{"formula": "Ba2TmRuO6", "space_group": "Fm-3m", "property": "magnetic ground state among collinear orders", "method": {"name": "r²SCAN", "program": "our DFT code", "known_error": "On insulators without a U in our tests, it told rightly whether a magnet has a net moment or is an antiferromagnet in 124 of 135, missed measured ordered moments by 0.4 μB on average, and gave an order to 9 of 22 that really have none. Its competing phases and elements may have used one too. Put on one zero, their energies agreed within 0.13 meV per atom in nine of ten, but about one magnetic run in fifty ended in another state."}, "notes": ["The moments are spins alone, and a site's is that within a sphere whose radius is about 0.4 of its atom's shortest bond. That holds only a third to three quarters of a 4d or 5d ion's spin.", "Tm is calculated as trivalent, with its 4f electrons held in the core, so their moment and levels are left out. Its PAW file is pslibrary's, regenerated with an added f projector that was set by agreement with VASP.", "Tm's empty 4f level may really lie below the conduction band, and narrow the gap."], "caution": "Some of these results are doubtful; see the notes after them.", "values": {"magnetic_order_without_4f_moments": "antiferromagnetic", "kind_of_order_is_decided_in_this_method": true, "net_moment_without_4f_moments_μB_per_formula_unit": 0.0, "site_moments_without_4f_moments_μB": {"Ru": [1.56, -1.56], "O": [0.11, -0.11]}, "list_of_orders": [{"order": "the ground state's order (spins opposed in 2/3 of the Ru–Ru pairs at 5.86 Å)", "energy_meV_per_magnetic_atom": -51}, {"order": "spins opposed in half of the Ru–Ru pairs at 5.86 Å", "energy_meV_per_magnetic_atom": -40}, {"order": "parallel spins", "energy_meV_per_magnetic_atom": 0}, {"order": "no moments", "energy_meV_per_magnetic_atom": 897}]}, "structure": {"cell": {"a": 8.291}, "sites": [["Ba", "8c", 0.25, 0.25, 0.25], ["Tm", "4a", 0, 0, 0], ["Ru", "4b", 0.5, 0.5, 0.5], ["O", "24e", 0.2637, 0, 0]], "relaxed_in": "r²SCAN", "starting_structure": "a calculated one from the Materials Project"}, "measured": ["The measured ordered moment of its Ru atoms is 2.13 μB, at 10 K, by neutron diffraction, on a powder (Doi et al., Journal of Materials Chemistry, 2003).", "The measured ordered moment of its Tm atoms is 1.91 μB, at 10 K, by neutron diffraction, on a powder (Doi et al., Journal of Materials Chemistry, 2003). The calculation holds the 4f electrons of Tm in the core, and so leaves out their moments. The order that was measured isn't listed here, so this moment says nothing for or against the calculated order.", "An ordered moment that is measured by neutrons includes the orbital part, and in an antiferromagnet is lowered by zero-point fluctuations of the spins, while a calculated one is the spin within a sphere."], "ground_state": {"method": "r²SCAN", "program": "our DFT code", "energy_above_hull_meV_per_atom": 0}, "notes_on_the_results": {"notes": ["By their coarse meshes of k-points, the list's energies can be several meV off.", "Spins are opposed in 2/3 of the Ru–Ru pairs at 5.86 Å and in none at 8.29 Å. The spins form alternating (100) layers, 4.1 Å apart.", "This is the lowest state found from four collinear starts. The list's distances and energies, per Ru, are from rougher runs with fewer k-points, on the structure relaxed from parallel spins. With the full k-points, and relaxed only where that promised a gain, this state lies 50 meV per Ru below parallel spins. Relaxing this order promised next to no gain, so its structure is the one to which the parallel start relaxed. In the list, the state at +897 is a metal.", "Without a U, the gap in r²SCAN of a compound with moments on an open d shell can be several times too narrow.", "The ground state leaves out spin–orbit coupling, which is strong on Ru, and can change or remove the moments, and with them the order and any gap."]}}